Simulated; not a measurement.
{"formula": "Na2HgI4", "space_group": "Fd-3m", "property": "orbital make-up of the electronic states", "method": {"name": "r²SCAN+rVV10, with Löwdin's projections of the states", "program": "our DFT code", "known_error": "In our tests on 61 crystals, our DFT code and VASP agreed within 0.05 eV on a centre and 1 point on a share nine times in ten, but another choice of orbitals often changes a share by 10 to 60% of itself, and typically moves a centre by 0.1 eV, or by 0.3 for an early metal's d and 0.7 for a metal's p."}, "notes": ["Our DFT code projects the states on free atoms' orbitals, made orthogonal by Löwdin's method, and our own script averages over energy, so counts and shares are approximate.", "A shell's centre is the mean energy of the middle 80% of its filled states, over all its element's atoms, and its marks are the means around their 10% and 90% points. Its count includes its share of the bonds, so a formally empty shell has one too.", "Energies are from the valence-band top, and states are counted down to −17 eV. A shell may have gaps between its marks, so its centre is a mean and needn't be a level. Weight in a distant band can pull a mark far out, and the centre too.", "The shares of the highest filled and the lowest empty state are means over any states that are degenerate with them. Those within 0.3 eV can differ, since a flatter band nearby can outweigh that state.", "These states are calculated without spin–orbit coupling, which would split Hg 5d and I 5p.", "The remaining notes are on the crystal's structure and ground state.", "The gap of a halide in r²SCAN+rVV10 is typically 25 to 35% too narrow, by our tests.", "With spin–orbit coupling a gap in r²SCAN+rVV10 is usually too narrow, so it needn't be nearer the real one than the gap without."], "caution": "Some of these results are doubtful; see the notes after them.", "values": {"filled_shells": {"Hg 5d": {"electrons_per_atom": 10.0, "centre_eV": -5.94, "lower_mark_eV": -6.0, "upper_mark_eV": -5.3}, "I 5p": {"electrons_per_atom": 5.6, "centre_eV": -1.12, "lower_mark_eV": -2.7, "upper_mark_eV": -0.3}}, "shares_within_0.3_eV_of_the_valence_band_top_percent": {"I 5p": 97, "Hg 5d": 2, "the rest": 1}, "shares_within_0.3_eV_of_the_conduction_band_bottom_percent": {"I 5p": 32, "the rest": 68}, "shares_of_the_highest_filled_state_percent": {"I 5p": 97, "Hg 5d": 3}, "shares_of_the_lowest_empty_state_percent": {"I 5p": 25, "the rest": 74}}, "structure": {"origin_choice": 2, "cell": {"a": 12.772}, "sites": [["Na", "16c", 0, 0, 0], ["Hg", "8b", 0.375, 0.375, 0.375], ["I", "32e", 0.2472, 0.2472, 0.2472]], "relaxed_in": "r²SCAN+rVV10", "starting_structure": "a calculated one from the Alexandria database"}, "ground_state": {"method": "r²SCAN+rVV10", "program": "our DFT code", "energy_above_hull_meV_per_atom": 31, "magnetic_order": "none"}, "notes_on_the_results": {"notes": ["The rest of the states lies in shells that aren't named, such as most elements' outer s, or in no orbital, as between the atoms. At the conduction-band bottom it is so large that the named shells are a poor description. Most metals' empty p shells aren't projected on, so their neighbours' counts and shares take in part of that weight."]}, "run_times": {"this_property": ["Our DFT code, r²SCAN+rVV10 single point with density of states (14 atoms, 4×4×4 k-mesh, 8×8×8 k-mesh for the density of states): 42 s on 16 vCPUs (Intel Xeon)."]}}